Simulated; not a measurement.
{"step": "CH2N* → HCN* + H*", "face": "Cu(111)", "about": "Part of a network of reactions for the thermal atomic layer deposition of Cu on itself. The slab was cut from the crystal at rev-vdW-DF2's lattice (a = 3.608 Å), and is 6.2 Å thick, with its lowest 50% of atoms held. In rev-vdW-DF2's tests of this slab with Cl, CO and an adatom, a finer k-mesh than the energies' moved an energy of adsorption by up to 0.02 eV (1.4%), a wider cell (where the site was the same) by 0.03 eV (2.2%), and more held layers by 0.04 eV (3.0%), where the percentages are of those energies' mean size.", "method": "Plane-wave PAW DFT in our DFT code. rev-vdW-DF2 made the structures and vibrations, from starts that learned potentials proposed, and r²SCAN+rVV10, optB88-vdW and RPBE are single points on those structures. optB88-vdW is close kin to rev-vdW-DF2, so their agreement shows little, and RPBE has no dispersion, so it binds large fragments too weakly. A star marks what is adsorbed. Each fragment is alone in its cell on a clean face, where a film that grows is crowded and rough. Energies are electronic, with no zero-point energy unless they say so. The slab is Cu64, with its lowest 32 atoms held, in a cell of 0.90 nm² by 22.5 Å, with a dipole correction. Its k-mesh is 2×2 shifted for structures and 4×4 shifted for energies, which are extrapolated from a Gaussian smearing of 0.2 eV. Each energy had a search for lower electronic states. rev-vdW-DF2's also tested for a magnet, and the other methods have spin only where it found one. Wavenumbers are with the slab held still, so by the reduced mass the stretch of a bond to one of its atoms is too low, by up to about half where that atom is much the lighter. Reactants and products are each at their lowest found, and apart, from runs that aren't among those timed here. Atoms count as bonded within 1.22 times the sum of their covalent radii plus 0.1 Å, and hollows of different stacking aren't told apart.", "search": "The learned potential PET-MAD began 18 scans and 40 guesses with the bonds half made, and refined the lowest, which it also tried at 24 other places. Another learned potential climbed from 32 copies of the lowest tops. DFT tried 4 of the lowest paths, and a lower one may exist. Moves between sites and conformers are taken to be faster than the step. One calculator jumped between all these structures, which is the likely cause of any warning on its trajectory's energy.", "known_errors": ["Against 15 barriers of small molecules on Ru, Rh, Ir and NiAl, derived from measurements (three are those of functionals that match molecular beams, one of them RPBE), the mean absolute error was 0.41 eV (46% of the mean size) in rev-vdW-DF2, 0.50 (55%) in r²SCAN+rVV10, 0.35 (39%) in optB88-vdW and 0.16 (18%) in RPBE. On average rev-vdW-DF2 put the 7 from the gas 0.56 eV (77%) too low, the 5 splittings on the surface 0.29 eV (31%) too low and the 3 recombinations 0.28 eV (22%) too high. In rev-vdW-DF2, 29 differences between them of over 0.2 eV (0.87 on average) were 58% off, and 86% had the right sign. So rev-vdW-DF2 missed our pass mark (0.2 eV and 25%, with differences under 50% off and 85% right in sign). RPBE met it. Trends between faces are barely tested. No measured case had a halogen, a precursor or a large ligand, or was on Mo or a silicide.", "A random 162 steps were searched again on PET-MAD alone, about three times as hard and from another seed. In rev-vdW-DF2 its top was over 0.1 eV lower (about 14% of a typical barrier) in 24, and that much higher in 11. Only 10 of the lower ones were converged saddles that lead to the products, and those were at most 0.5 eV lower.", "As a test of the program alone, VASP made r²SCAN+rVV10 single points on the same structures for 1099 steps of smaller fragments without spin. Its barriers differed from our DFT code's by a mean 0.004 eV (0.6% of their mean size), and by at most 0.03."], "outcome": "The top is a saddle that was converged on DFT's forces, with a negative curvature along its mode. DFT relaxations from its two sides gave the structures before and after it. Those could stop at 0.05 eV/Å, so either may be a shelf and no true minimum.", "top_above_the_reactants_eV": {"rev-vdW-DF2": 1.21, "r²SCAN+rVV10": 1.21, "optB88-vdW": 1.23, "RPBE": 1.19, "range": "0.04 eV, 3% of their mean size (0.02 eV without RPBE)"}, "reaction_energy_eV": {"rev-vdW-DF2": 0.57, "r²SCAN+rVV10": 0.59, "optB88-vdW": 0.57, "RPBE": 0.43, "range": "0.16 eV, 30% of their mean size (0.02 eV without RPBE)", "signs": "agree"}, "rates": {"about": "By transition-state theory, at kT/h over the highest in free energy of the top and the two sides, with no tunnelling, diffusion or count of equivalent paths. Where two fragments meet, a constant is per site, and is to be multiplied by both coverages. The adsorbate's atoms vibrate harmonically on a rigid slab, with imaginary modes and those under 50 cm⁻¹ raised to that, which understates the entropy of what is loosely bound.", "°C": [200, 300, 400], "forward": {"rev-vdW-DF2_zero_point_change_to_the_top_eV": -0.21, "rev-vdW-DF2_prefactor_over_the_top_at_300_°C_per_s": "2.2e+13", "log10_rate_constant_per_s": {"rev-vdW-DF2": [2.6, 4.6, 6.0], "r²SCAN+rVV10": [2.6, 4.6, 6.0], "optB88-vdW": [2.3, 4.3, 5.8], "RPBE": [2.8, 4.7, 6.1], "range": [0.5, 0.4, 0.3], "range_without_RPBE": [0.3, 0.3, 0.2]}}, "backward": {"rev-vdW-DF2_zero_point_change_to_the_top_eV": -0.07, "rev-vdW-DF2_prefactor_over_the_top_at_300_°C_per_s": "2.9e+12", "log10_rate_constant_per_s": {"rev-vdW-DF2": [6.4, 7.5, 8.2], "r²SCAN+rVV10": [6.5, 7.6, 8.4], "optB88-vdW": [6.0, 7.2, 8.0], "RPBE": [5.0, 6.3, 7.3], "range": [1.5, 1.3, 1.1], "range_without_RPBE": [0.5, 0.4, 0.4]}}}, "in_rev-vdW-DF2": {"apart": {"CH2N*": "N to 3 Cu", "HCN*": "N to 1 Cu", "H*": "H to 3 Cu"}, "along_the_path": {"before": {"eV_against_the_top_on_the_structures_mesh": -1.15, "parting_C1–H3_Å": 1.1, "bonded": "N to 3 Cu"}, "top": {"eV_against_the_top_on_the_structures_mesh": 0.0, "parting_C1–H3_Å": 1.58, "bonded": "C to 1 Cu; H to 2 Cu; N to 1 Cu"}, "after": {"eV_against_the_top_on_the_structures_mesh": -0.63, "parting_C1–H3_Å": 3.76, "bonded": "H to 3 Cu; N to 1 Cu"}}, "at_the_top": {"bonds_to_the_slab_Å": {"C1–Cu(s)": [2.36], "H3–Cu(s)": [1.77, 1.8], "N4–Cu(s)": [1.94]}, "own_bonds_Å": {"C1–H2": 1.09, "C1–N4": 1.21}, "bader_charge_e": -0.46, "bader_charges_e": {"C1": 0.73, "H2": 0.14, "H3": -0.16, "N4": -1.17}, "work_function_eV": {"clean": 5.02, "with_it": 4.53}, "d_band_centre_of_the_bonded_atoms_when_clean_eV": -2.44, "largest_move_of_a_slab_atom_Å": 0.13, "wavenumbers_cm-1": "682i 58 138 173 237 321 486 715 967 1136 1759 3071", "structure_Å": "C1 0.00 0.00 2.22; H2 0.32 0.49 3.15; H3 1.14 0.43 1.21; N4 -0.86 -0.79 1.88; Cu(s) -0.10 0.90 0.04; Cu(s) 2.43 0.83 0.04; Cu(s) -1.39 -1.41 0.13"}}, "run_times": ["a search for a fragment's poses with the learned potential PET-MAD (68 atoms): 144 s on 16 vCPUs (AMD EPYC).", "a search for a step's saddles with the learned potential PET-MAD (68 atoms): 337 s on 16 vCPUs (AMD EPYC).", "rev-vdW-DF2 search for a saddle and its ends in our DFT code, with the learned potential PET-MAD choosing the steps, 2 runs (68 atoms): 697 to 758 s each on 16 vCPUs (AMD EPYC, Intel Xeon).", "rev-vdW-DF2 relaxation of a slab in our DFT code (64 atoms): 33 s on 16 vCPUs (AMD EPYC).", "rev-vdW-DF2 single point on a slab in our DFT code, with a search for lower electronic states, 3 runs (64 to 68 atoms): 61 to 735 s each on 16 vCPUs (AMD EPYC, Intel Xeon).", "r²SCAN+rVV10 single point on a slab in our DFT code, with a search for lower electronic states, 2 runs (64 to 68 atoms): 156 to 293 s each on 16 vCPUs (AMD EPYC, Intel Xeon).", "optB88-vdW single point on a slab in our DFT code, with a search for lower electronic states, 2 runs (64 to 68 atoms): 51 to 78 s each on 16 vCPUs (AMD EPYC).", "RPBE single point on a slab in our DFT code, with a search for lower electronic states, 2 runs (64 to 68 atoms): 42 to 55 s each on 16 vCPUs (AMD EPYC).", "searches for saddles and their ends with a learned potential, and not DFT (68 atoms): 17 s on one shared H100.", "rev-vdW-DF2 force constants of an adsorbate by finite differences in our DFT code (68 atoms): 328 s on 16 vCPUs (AMD EPYC)."]}